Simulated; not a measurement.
{"formula": "La5IrAg2", "space_group": "Pbam", "property": "optical response and colour of a metal", "method": {"name": "r²SCAN", "program": "dft", "known_error": "In our tests on 21 metals, its reflectance near 633 nm missed the measured one by 4 percentage points in the median, but by 19 to 28 in copper, TiN and AuAl₂, and in an earlier test by 38 in VN."}, "notes": ["The spectrum is that of independent particles, without local fields or spin–orbit coupling. The free electrons' damping isn't calculated, but taken as 0.1 eV. The transitions between bands are smeared by 0.1 eV, and their lifetimes, which would smooth peaks and dips, are left out.", "A reflectance is a flat surface's at normal incidence, and the colour is that of its mirror reflection in daylight. They and ε are means over polarisations. The film is free-standing and has that mean ε, and the sunlight is AM1.5G. The sphere is far smaller than the wavelength, and a value for a range is a mean over photon energy. The dip is the lowest clear local minimum from 390 to 750 nm, and its place is only rough.", "r²SCAN puts the filled d bands of Ag too high, so any transitions from them begin too low, in a true metal by some tenths of an eV. r²SCAN misplaces the f levels of La, so the transitions from or to them are unreliable.", "The lowest plasmon is taken as the first energy at which ε₁ rises through zero with an ε₂ under 2, or under 5 if that zero is sharp. The strongest peak of energy loss can lie far higher. Over 8 eV ε₁ often grazes zero, so the plasmon can be many eV wide, and another zero could have counted. Its energy hasn't been tested against measurement."], "caution": "The crystal's structure or ground state is in some doubt; see the notes after the results.", "values": {"unscreened_plasma_energy_of_free_electrons_eV": 2.2, "least_unscreened_plasma_energy_over_polarisations_eV": 1.93, "polarisation_of_plasmon_and_onset": "along c", "lowest_plasmon_eV": 11.27, "interband_onset_eV": null, "reflectance_percent": {"450 nm": 38, "550 nm": 57, "633 nm": 63, "650 nm": 64}, "permittivity_at_633_nm": {"ε1": -8.4, "ε2": 14}, "dip_in_reflectance": {"wavelength_nm": 440, "reflectance_percent": 37}, "interband_ε2": {"0.5 eV": 91, "0.75 eV": 55, "1 eV": 37, "1.25 eV": 30, "1.5 eV": 26, "2 eV": 14, "3 eV": 9.1, "5 eV": 6.1}, "plasmonic_quality_−ε1/ε2_at_633_nm": 0.59, "colour_CIELAB": {"L*": 80, "a*": 0, "b*": 18, "C*": 18}, "sunlight_absorbed_by_an_opaque_piece_percent": 39, "daylight_through_a_10_nm_film_percent": 37, "width_of_hyperbolic_range_eV": 0.0, "absorption_of_a_small_sphere_in_water_um2_per_um3": {"400 to 700 nm": 25, "700 to 1350 nm": 5.0}, "mean_interband_ε2_from_800_to_2500_nm": 44}, "structure": {"cell": {"a": 8.209, "b": 12.103, "c": 4.875}, "sites": [["La", "2a", 0, 0, 0], ["La", "4g", 0.1499, 0.3005, 0], ["La", "4h", 0.1829, 0.578, 0.5], ["Ir", "2c", 0, 0.5, 0], ["Ag", "4h", 0.0733, 0.8362, 0.5]], "relaxed_in": "r²SCAN", "starting_structure": "a calculated one from the Alexandria database"}, "ground_state": {"method": "r²SCAN", "program": "dft", "energy_above_hull_meV_per_atom": 26, "magnetic_order": "none"}, "notes_on_the_results": {"notes": ["The free electrons' plasma energy is 2.20 eV (1.9 along a, 2.0 along b and 2.6 along c). The plasmon is given for light polarised along c, where the crystal conducts best. That polarisation's ε₁ first rises through zero at 2.68 eV, but with an ε₂ of 5.7 that is too damped to count as a plasmon. The lowest zero that is sharp, or has little loss, is the plasmon at 11.27 eV.", "Up to 8 eV, the mean ε₂ of the transitions between bands has a local peak of 10 at 3.6 eV. For light polarised along c, the ε₂ of the transitions between bands is already over 1 at 0.3 eV, the lowest energy that is looked at, so no onset is given. A clear window, in which it stays under 1 just above the plasmon, is looked for only where the plasmon lies under 5 eV.", "At 633 nm, depending on the polarisation, it reflects 63% along a, 61% along b and 66% along c, a contrast of 6 points by the unrounded values.", "Between 0.5 and 5 eV, a small sphere of it in water absorbs with its most prominent peak at 2.55 eV, where its cross-section for each volume is 35 μm² per μm³ and ε is −1.7 + 5.7i for the polarisation that absorbs most. By 5 eV that cross-section has risen further, to 80. The sphere's plasmon needs ε₁ near −3.5 and a small ε₂.", "From 3.19 eV to 4.04 eV, ε₁ is negative for one polarisation and positive for another, and that is the widest of several such stretches. But to count as hyperbolic it has to be larger in size than ε₂ in both, and no such range is 0.05 eV wide. Within that stretch it comes nearest at 3.70 eV, where ε is −2.3 + 10i along a, −1.9 + 11i along b and 2.0 + 8.9i along c.", "The remaining notes are on the crystal's structure and ground state.", "The crystal lies 26 meV per atom above another structure of this formula, one built by analogy with a form of La₅IrSb₂, in space group Pnma."]}, "run_times": {"this_property": ["r²SCAN single point with independent-particle optics (16 atoms, 126 k-points, 63-point k-mesh for the optics, 372 bands, k·p interpolation between the k-points): 2.0 min on 16 vCPUs (Intel Xeon)."]}}